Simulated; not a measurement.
{"title": "The residual resistivity of Ti (hcp) with C between the sites, 3.1 for each 100 of all its sites", "composition, at.%": {"Ti": 97.0, "C": 3.0}, "the perfect crystal": "Ti (hcp), P6_3/mmc (194)", "series": ["The residual resistivity of Ti (hcp) with C between the sites", "The residual resistivity of Ti (hcp) with defects, about 3 for each 100 of all the crystal's sites", "The residual resistivity of conductors with C between the sites, about 3 for each 100 of all the crystal's sites"], "method": "The Kubo–Greenwood formula, summed by our own script on the levels and velocities of plane-wave PAW DFT in VASP 6.6.1, in r²SCAN, PBEsol and LDA, all on structures that PBEsol relaxed at 520 eV on 2×2×2 k-points. Each method has one self-consistent run on each cell, on 8 other inequivalent k-points, at 400 eV, with a Gaussian smearing of 0.1 eV and the PBE PAW datasets C and Ti_pv. The runs have no spin, and no moments were tried. A periodic cell conducts perfectly by itself, so each one's conductivity, as a mean over directions, was summed with an added scattering rate η of 0.1 to 0.5 eV (a Lorentzian's half width), and fitted to 1/(ρ + aη) + cη. The result is the cells' mean ρ, and the extrapolation is our own. The atoms are at rest, so it leaves out phonons, as well as grain boundaries, surfaces, spin–orbit coupling and localisation beyond the cell.", "structures found by": "Three supercells of different shapes each had 192 Ti sites. In each, 6 C atoms were put at random, but at least 2.45 Å apart, on images of one place. That place is the lowest that the learned potential PET-MAD found for a lone one, by relaxing it from 4 holes and points between neighbours. Each cell was shaken and relaxed on PET-MAD, and PBEsol then relaxed its atoms and its cell. The disorder is frozen in, and wasn't annealed. We didn't calculate whether the crystal would hold so much, or would hold it in this form, so a real film may instead have other defects, clusters or a second phase.", "our tests": "We compared about 680 of our results with about 3 defects for each 100 sites, in PBEsol, with the dilute limit by another method and program, which they needn't match exactly. In hosts with ample carriers, about 530 defects with no spin gave a median of 0.99 times that limit, with four fifths between 0.78 and 1.22 times, and all between 0.3 and 2.5. Another 70 weak scatterers, whose limit is under 5 µΩ·cm, gave 0.8 to 2.3 times, and 34 that were run with spin 0.2 to 1.9. In semimetals and other hosts with few carriers, 46 gave 0.1 to 3.3 times. That leaves out the cases that we call unresolved and ten whose guests lay in another place, and no larger amount was compared. The functionals share these errors, so their spread is no bound on them.", "lab check": "This method narrowly passed its lab check on crystals. r²SCAN (or PBEsol, for three with moments) was off by a factor of 1.32 on average, where our limit for passing is 1.35, against the measured residual resistivities of 21 crystals with 2 to 26% of vacancies or solutes. It gave 0.6 to 1.3 times the measured value, but 3.5 times for one nitride whose perfect crystal is unstable. It put in the right order all ten pairs that differ only in amount, and whose measured values differ by over 20%. None had interstitials or exchanged atoms, and none was of NiAl, TiN, Ru, Mo, Rh or Ir.", "doubts": ["The perfect crystal should give zero, but gives 4.4 µΩ·cm in r²SCAN, 6.5 µΩ·cm in PBEsol and 6.9 µΩ·cm in LDA, as the fit can take low transitions between a crystal's own bands for scattering. This value may be too high by about as much.", "Some of these results are doubtful; see the notes after them."], "the methods' range, as % of their mean": 4, "each element's rough share of the states at the Fermi level within the atoms' spheres, in r²SCAN, %": {"Ti": 100, "C": 0}, "the first cell": {"vectors, Å": [[11.634, 0.003, 9.251], [-5.823, -10.067, 9.255], [5.819, -10.066, -9.256]], "atoms, Å": [["C", 11.63, -5.03, 2.32], ["C", 11.65, -10.08, -0.02], ["C", 4.37, -12.59, 2.3], ["C", 1.45, -2.52, 2.31], ["C", 10.19, -12.59, 2.32], ["C", 1.45, -12.58, 6.95], ["Ti", 1.45, -15.95, 1.13], ["Ti", 2.92, -16.78, 3.46], ["Ti", 0.0, -13.43, 1.14], ["Ti", 1.43, -14.29, 3.48], ["Ti", -0.01, -13.42, 5.73], ["Ti", 1.45, -14.27, 8.15], ["Ti", -1.48, -10.89, 5.75], ["Ti", -0.01, -11.74, 8.16], ["Ti", -2.91, -8.39, 5.78], ["Ti", -1.47, -9.21, 8.1], ["Ti", 2.9, -18.45, 1.14], ["Ti", 4.36, -19.29, 3.47], ["Ti", 4.36, -15.96, 5.77], ["Ti", 5.82, -16.76, 8.06], ["Ti", 2.91, -13.43, 1.09], ["Ti", 4.38, -14.28, 3.5], ["Ti", 2.9, -13.43, 5.73], ["Ti", 4.37, -14.26, 8.12], ["Ti", 1.42, -10.89, 1.12], ["Ti", 2.91, -11.73, 3.5], ["Ti", 1.43, -10.89, 5.74], ["Ti", 2.91, -11.73, 8.15], ["Ti", 1.45, -10.89, 10.43], ["Ti", 2.91, -11.73, 12.73], ["Ti", 0.0, -8.39, 1.16], ["Ti", 1.45, -9.2, 3.46], ["Ti", -0.01, -8.38, 5.78], ["Ti", 1.44, -9.2, 8.13], ["Ti", -0.01, -8.39, 10.41], ["Ti", 1.45, -9.22, 12.73], ["Ti", -1.46, -5.88, 5.77], ["Ti", 0.0, -6.71, 8.09], ["Ti", 4.36, -15.97, 1.11], ["Ti", 5.82, -16.78, 3.46], ["Ti", 2.91, -13.42, -3.47], ["Ti", 4.36, -14.27, -1.17], ["Ti", 7.28, -15.95, 5.77], ["Ti", 8.74, -16.78, 8.08], ["Ti", 5.82, -13.43, 1.09], ["Ti", 7.28, -14.28, 3.52], ["Ti", 5.83, -13.43, 5.79], ["Ti", 7.29, -14.25, 8.1], ["Ti", 5.81, -13.41, 10.37], ["Ti", 7.27, -14.24, 12.78], ["Ti", 4.34, -10.9, -3.46], ["Ti", 5.81, -11.74, -1.18], ["Ti", 4.36, -10.9, 1.09], ["Ti", 5.82, -11.74, 3.52], ["Ti", 4.38, -10.88, 5.77], ["Ti", 5.82, -11.71, 8.1], ["Ti", 4.37, -10.89, 10.42], ["Ti", 5.81, -11.71, 12.76], ["Ti", 2.91, -8.39, -3.45], ["Ti", 4.37, -9.21, -1.16], ["Ti", 2.91, -8.39, 1.15], ["Ti", 4.36, -9.19, 3.5], ["Ti", 2.9, -8.39, 5.79], ["Ti", 4.36, -9.21, 8.11], ["Ti", 2.9, -8.4, 10.41], ["Ti", 4.36, -9.22, 12.72], ["Ti", 8.74, -18.44, 5.77], ["Ti", 10.18, -19.28, 8.08], ["Ti", 1.45, -5.9, 1.12], ["Ti", 2.9, -6.72, 3.47], ["Ti", 1.45, -5.9, 5.78], ["Ti", 2.9, -6.71, 8.09], ["Ti", 7.27, -15.95, 1.14], ["Ti", 8.72, -16.78, 3.46], ["Ti", -0.01, -3.36, 1.1], ["Ti", 1.46, -4.2, 3.52], ["Ti", 5.81, -13.43, -3.47], ["Ti", 7.27, -14.29, -1.18], ["Ti", 10.19, -15.93, 10.39], ["Ti", -0.01, -16.78, 3.46], ["Ti", 8.72, -13.42, 5.79], ["Ti", 10.18, -14.26, 8.09], ["Ti", 8.75, -13.41, 10.38], ["Ti", -1.47, -14.26, 3.46], ["Ti", 7.25, -10.88, 1.09], ["Ti", 8.72, -11.75, 3.52], ["Ti", 7.27, -10.89, 5.81], ["Ti", 8.71, -11.73, 8.11], ["Ti", 7.27, -10.9, 10.41], ["Ti", 8.73, -11.74, 12.72], ["Ti", 7.27, -10.91, 15.03], ["Ti", -2.9, -11.73, 8.09], ["Ti", 5.8, -8.39, -3.48], ["Ti", 7.27, -9.21, -1.16], ["Ti", 5.81, -8.38, 1.15], ["Ti", 7.27, -9.23, 3.49], ["Ti", 5.82, -8.39, 5.79], ["Ti", 7.27, -9.23, 8.11], ["Ti", 5.82, -8.39, 10.41], ["Ti", 7.28, -9.22, 12.73], ["Ti", 5.82, -8.4, 15.03], ["Ti", -4.37, -9.2, 8.08], ["Ti", 4.37, -5.87, -3.48], ["Ti", 5.82, -6.71, -1.16], ["Ti", 4.37, -5.88, 1.15], ["Ti", 5.82, -6.71, 3.47], ["Ti", 4.35, -5.9, 5.77], ["Ti", 5.82, -6.71, 8.1], ["Ti", 4.36, -5.91, 10.38], ["Ti", 5.82, -6.71, 12.72], ["Ti", 10.18, -15.96, 5.78], ["Ti", 11.63, -16.78, 8.08], ["Ti", -2.9, -13.42, 5.79], ["Ti", 4.36, -4.21, -1.14], ["Ti", 2.91, -3.35, 1.1], ["Ti", 4.38, -4.21, 3.5], ["Ti", 2.92, -3.38, 5.78], ["Ti", 4.36, -4.22, 8.08], ["Ti", 8.73, -13.43, 1.1], ["Ti", 10.18, -14.27, 3.53], ["Ti", 1.45, -0.83, 1.1], ["Ti", 2.91, -1.67, 3.51], ["Ti", 7.26, -10.88, -3.49], ["Ti", 8.69, -11.75, -1.21], ["Ti", 0.0, -18.45, 1.14], ["Ti", 7.28, -9.18, -5.76], ["Ti", 11.65, -13.43, 5.79], ["Ti", 1.44, -14.27, -1.17], ["Ti", 10.14, -10.88, 1.15], ["Ti", 11.64, -11.73, 3.54], ["Ti", 10.17, -10.89, 5.81], ["Ti", 11.62, -11.74, 8.1], ["Ti", 10.17, -10.9, 10.4], ["Ti", -0.02, -11.73, 3.46], ["Ti", 8.72, -8.38, -3.48], ["Ti", 10.18, -9.2, -1.2], ["Ti", 8.68, -8.36, 1.19], ["Ti", 10.16, -9.19, 3.52], ["Ti", 8.71, -8.39, 5.81], ["Ti", 10.18, -9.22, 8.12], ["Ti", 8.72, -8.39, 10.41], ["Ti", -1.45, -9.22, 3.47], ["Ti", 1.45, -15.98, 5.74], ["Ti", 8.71, -6.71, -1.17], ["Ti", 7.26, -5.89, 1.16], ["Ti", 8.7, -6.71, 3.51], ["Ti", 7.26, -5.87, 5.79], ["Ti", 8.72, -6.71, 8.11], ["Ti", 7.28, -5.88, 10.41], ["Ti", 8.73, -6.71, 12.72], ["Ti", 13.09, -15.94, 5.77], ["Ti", 2.9, -16.77, -1.17], ["Ti", 5.8, -3.37, 1.17], ["Ti", 7.27, -4.18, 3.48], ["Ti", 5.81, -3.38, 5.76], ["Ti", 7.29, -4.21, 8.08], ["Ti", 11.63, -13.46, 1.11], ["Ti", 13.12, -14.26, 3.49], ["Ti", -1.46, -10.88, 10.4], ["Ti", 5.82, -1.67, 3.47], ["Ti", 10.19, -10.9, -3.48], ["Ti", 11.64, -11.76, -1.23], ["Ti", 13.1, -10.89, 5.8], ["Ti", 2.88, -11.73, -1.17], ["Ti", 11.64, -8.4, 1.19], ["Ti", 13.11, -9.21, 3.49], ["Ti", 11.64, -8.41, 5.81], ["Ti", 1.46, -9.21, -1.15], ["Ti", 10.17, -5.87, 1.11], ["Ti", 11.64, -6.7, 3.55], ["Ti", 10.16, -5.89, 5.8], ["Ti", 11.63, -6.71, 8.1], ["Ti", 10.17, -5.88, 10.4], ["Ti", 0.0, -6.71, 3.47], ["Ti", 2.89, -13.42, 10.4], ["Ti", 10.18, -4.18, 3.53], ["Ti", 8.7, -3.35, 5.79], ["Ti", 10.16, -4.2, 8.09], ["Ti", 8.73, -3.36, 10.41], ["Ti", -1.47, -4.2, 3.5], ["Ti", 7.29, -0.85, 5.77], ["Ti", 8.75, -1.7, 8.06], ["Ti", 13.12, -10.89, 1.2], ["Ti", 14.56, -11.74, 3.49], ["Ti", 5.81, -18.45, 5.76], ["Ti", 13.1, -9.22, -1.22], ["Ti", 14.58, -8.37, 1.18], ["Ti", 4.37, -9.23, -5.78], ["Ti", 7.27, -15.93, 10.36], ["Ti", 14.57, -6.71, 3.5], ["Ti", 13.11, -5.88, 5.79], ["Ti", 2.92, -6.71, -1.15], ["Ti", 11.63, -3.34, 5.79], ["Ti", 1.46, -4.2, -1.16], ["Ti", 4.35, -10.9, 15.03], ["Ti", 11.63, -1.66, 8.09], ["Ti", 15.98, -10.89, 1.12], ["Ti", 5.81, -11.74, -5.73]]}, "notes_on_the_results": {"doubts": ["In r²SCAN, PBEsol and LDA a higher range of η moves the value by over 20%."]}, "run_times": ["relaxations with the learned potential PET-MAD, and not DFT, 5 runs (57 to 198 atoms): 22 to 35 s each on 4 vCPUs (AMD EPYC, Intel Xeon).", "PBEsol relaxation, in VASP, 8 runs (192 to 198 atoms): 884 to 5,616 s each on 32 vCPUs (AMD EPYC, Intel Xeon).", "r²SCAN single point with optical matrix elements, in VASP, 6 runs (192 to 198 atoms): 3,721 to 10,092 s each on 32 vCPUs (AMD EPYC, Intel Xeon).", "PBEsol single point with optical matrix elements, in VASP, 6 runs (192 to 198 atoms): 2,459 to 5,369 s each on 32 vCPUs (AMD EPYC, Intel Xeon).", "LDA single point with optical matrix elements, in VASP, 6 runs (192 to 198 atoms): 2,189 to 6,737 s each on 32 vCPUs (AMD EPYC, Intel Xeon)."]}